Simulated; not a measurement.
{"formula": "HgIn2ICl", "space_group": "C2/m", "property": "relaxed structure and formation energy", "method": {"name": "r²SCAN+rVV10", "program": "our DFT code"}, "notes": ["A learned potential took the relaxation's first steps, and DFT finished it. No distortion of lower symmetry was looked for, except any that an order of spins or orbitals brings, so the crystal may be unstable against one.", "The values with spin–orbit coupling rest on a further run, with no atom moved. All the others leave it out. In our tests on six compounds, our DFT code and VASP differed by 0.01 eV per atom on average in the coupling's effect on the formation energy.", "The hull is built from a list of measured and predicted phases of these elements, in the same method. Most of those were relaxed by a learned potential and then loosely by DFT, which in a few left the potential's cell as it was.", "A label such as In1 counts that element's sites, in the structure's order.", "Our list of phases has no other structure of this formula, so none was compared.", "With spin–orbit coupling a gap in r²SCAN+rVV10 is usually too narrow, so it needn't be nearer the real one than the gap without."], "caution": "Some of these results are doubtful; see the notes after them.", "structure": {"cell": {"a": 13.33, "b": 4.813, "c": 10.231, "beta": 101.54}, "sites": [["Hg", "4i", 0.0177, 0, 0.3286], ["In", "4i", 0.1288, 0, 0.0695], ["In", "4i", 0.3832, 0, 0.387], ["I", "4i", 0.2829, 0, 0.6827], ["Cl", "4i", 0.3493, 0, 0.0929]], "relaxed_in": "r²SCAN+rVV10", "before_relaxation": {"source": "a calculated one from the Alexandria database", "space_group": "C2/m", "cell": {"a": 14.262, "b": 4.861, "c": 10.586, "beta": 103.14}, "sites": [["Hg", "4i", 0.0218, 0, 0.3345], ["In", "4i", 0.1367, 0, 0.0676], ["In", "4i", 0.3762, 0, 0.3897], ["I", "4i", 0.2821, 0, 0.6805], ["Cl", "4i", 0.3445, 0, 0.0995]]}}, "values": {"formation_energy_eV_per_atom": -0.563, "energy_above_hull_meV_per_atom": 53, "cohesive_energy_eV_per_atom": 2.32, "band_gap_eV": 0.89, "gap_is_direct": false, "least_direct_gap_eV": 1.25, "density_g_per_cm3": 6.12, "volume_Å3_per_atom": 32.16, "magnetic_order": "none", "formation_energy_with_spin_orbit_eV_per_atom": -0.544, "band_gap_with_spin_orbit_eV": 0.78, "least_direct_gap_with_spin_orbit_eV": 1.16, "dimensions_of_bonding": 3, "is_polar": false, "nearest_neighbours_Å": {"In–Cl": 2.9, "Hg–In": 3.13, "In–I": 3.25}, "neighbours": {"Hg": "3 In (2 at 3.13 and 1 at 3.29 Å) and 2 I at 3.61 Å [1 more I at 3.98 Å]", "In1": "3 Cl (1 at 2.90 and 2 at 2.97 Å), 1 Hg at 3.29 Å, 1 In at 3.44 Å and 2 I at 3.52 Å", "In2": "1 Cl at 2.95 Å, 2 Hg at 3.13 Å, 3 I (2 at 3.25 and 1 at 3.54 Å) and 1 In at 3.49 Å [InClI₃, all to one side, with angles of 79, 80, 96 and 150°]", "I": "5 In (2 at 3.25, 2 at 3.52 and 1 at 3.54 Å) and 2 Hg at 3.61 Å", "Cl": "4 In (1 at 2.90, 1 at 2.95 and 2 at 2.97 Å)"}, "shortest_distances_of_other_pairs_Å": {"Hg–Hg": 3.63, "Hg–Cl": 3.81}, "lowest_mixture_of_other_formulas": [{"formula": "InI", "space_group": "Cmcm", "share_of_atoms": 0.4, "formation_energy_eV_per_atom": -0.522, "structure_is_from": "the Materials Project"}, {"formula": "In7Cl9", "space_group": "Pa-3", "share_of_atoms": 0.356, "formation_energy_eV_per_atom": -1.137, "structure_is_from": "the Materials Project"}, {"formula": "Hg15In", "space_group": "P4/mmm", "share_of_atoms": 0.178, "formation_energy_eV_per_atom": -0.006, "structure_is_by_analogy": true}, {"formula": "HgIn", "space_group": "R-3m", "share_of_atoms": 0.067, "formation_energy_eV_per_atom": -0.027, "structure_is_from": "the Materials Project"}], "energy_above_that_mixture_meV_per_atom": 53}, "notes_on_the_results": {"notes": ["Through its 2 I and 3 Cl, In1 shares a face with 1 In, edges with 4 In, and corners with 6 In (In–Cl/I–In 119 to 141°). Through its 3 I and 1 Cl, In2 shares a face with 1 In, edges with 2 In, and corners with 8 In (In–I/Cl–In 96 to 141°). That count leaves out Hg.", "The formation energy is relative to solid Hg, fcc In, solid I₂ and Cl₂ molecules.", "No moments survive from a start with parallel spins.", "The band gap is indirect, from a point near k = (0.17, 0, −0.44) to a point near k = (1, 0.23, −0.47). The least direct gap lies at a point near k = (0.22, 0, −0.44). Here k is in the reciprocal axes of the conventional cell.", "At its size, the gap in r²SCAN+rVV10 is typically 20 to 40% too narrow, by our tests, and can be under half the real one."], "on_the_method": {"known_error": "On compounds with a large volume per atom in our tests, it missed measured formation enthalpies by 0.06 eV per atom and volumes by 1.7% on average. Its competing phases and elements may have used any of our builds. Put on one zero, their energies agreed within 0.13 meV per atom in nine of ten, but about one magnetic run in fifty ended in another state."}}, "run_times": {"relaxation_and_ground_state": ["The learned potential PET-MAD, first guess at the structure, which DFT may not use (10 atoms): 10 s on 4 vCPUs (AMD EPYC).", "Our DFT code, r²SCAN+rVV10 single point, 2 runs (10 atoms): 11 s (24 k-points) and 24 s (30 k-points, spin-polarised) on 4 vCPUs (Intel Xeon).", "Our DFT code, r²SCAN+rVV10 relaxation, 3 runs (10 atoms): from 14 s (30 k-points, 8 steps) to 28 s (60 k-points, 9 steps) on 16 vCPUs (Intel Xeon), summing to 56 s.", "Our DFT code, r²SCAN+rVV10 single point with band energies, 3 runs (10 atoms, 30 k-points): from 11 s (bands at 56 k-points) to 15 s (bands at 47 k-points) on 16 vCPUs (Intel Xeon), summing to 39 s.", "Our DFT code, r²SCAN+rVV10+SOC single point with band energies, 2 runs (10 atoms, 24 k-points): 19 s (bands at 14 k-points) and 20 s (with a search for the band edges over many further k-points) on 16 vCPUs (Intel Xeon).", "Together these used 39 vCPU-minutes."]}}